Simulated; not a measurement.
{"formula": "La10Ge3Sb3", "space_group": "P-62m", "property": "relaxed structure and formation energy", "method": {"name": "r²SCAN", "program": "dft", "known_error": "On alloys and other crystals with few anions or none in our tests, it missed measured formation enthalpies by 0.05 eV per atom and volumes by 1.5% on average. Its competing phases and elements may have used any of our builds. Put on one zero, their energies agreed within 0.13 meV per atom in nine of ten, but about one magnetic run in fifty ended in another state."}, "notes": ["A learned potential took the relaxation's first steps, and DFT finished it. No distortion of lower symmetry was looked for, except any that an order of spins or orbitals brings, so the crystal may be unstable against one.", "The values with spin–orbit coupling rest on a further run, with no atom moved and the spins started along c. All the others leave it out.", "The hull is built from a list of measured and predicted phases of these elements, in the same method. Most of those were relaxed by a learned potential and then loosely by DFT, which in a few left the potential's cell as it was.", "The states at the Fermi level are averaged over about 0.1 eV.", "A label such as La1 counts that element's sites, in the structure's order.", "The formation energy is relative to double hcp La, diamond Ge and rhombohedral Sb.", "Our list of phases has no other structure of this formula, so none was compared.", "r²SCAN can give a metal moments that are too large, or that the real one lacks, and can choose the wrong order."], "values": {"formation_energy_eV_per_atom": -0.984, "energy_above_hull_meV_per_atom": 56, "cohesive_energy_eV_per_atom": 4.65, "band_gap_eV": 0.0, "states_at_fermi_level_per_eV_per_atom": 0.71, "unenhanced_sommerfeld_coefficient_mJ_per_K2_per_mol_of_atoms": 1.67, "density_g_per_cm3": 6.39, "volume_Å3_per_atom": 32.04, "magnetic_order": "ferromagnetic", "kind_of_order_is_decided_in_this_method": true, "net_moment_μB_per_formula_unit": 6.47, "formation_energy_with_spin_orbit_eV_per_atom": -0.986, "band_gap_with_spin_orbit_eV": 0.0, "states_at_fermi_level_with_spin_orbit_per_eV_per_atom": 0.71, "dimensions_of_bonding": 3, "is_polar": false, "nearest_neighbours_Å": {"La–Ge": 3.15, "La–Sb": 3.2, "La–La": 3.22}, "neighbours": {"La1": "3 Ge (2 at 3.15 and 1 at 3.38 Å), 2 Sb at 3.53 Å and 4 La at 3.86 Å", "La2": "3 Sb (2 at 3.20 and 1 at 3.32 Å), 2 Ge at 3.51 Å and 4 La at 3.92 Å", "La3": "8 La at 3.22 to 3.92 Å, 3 Ge at 3.36 Å and 3 Sb at 3.40 Å", "Ge": "9 La at 3.15 to 3.51 Å", "Sb": "9 La at 3.20 to 3.53 Å"}, "lowest_mixture_of_other_formulas": [{"formula": "La5GeSb2", "space_group": "Pnma", "share_of_atoms": 0.75, "formation_energy_eV_per_atom": -1.101, "structure_is_by_analogy": true}, {"formula": "La4Ge3", "space_group": "I-43d", "share_of_atoms": 0.146, "formation_energy_eV_per_atom": -0.974, "structure_is_by_analogy": true}, {"formula": "La7Ge3", "space_group": "P6_3mc", "share_of_atoms": 0.104, "formation_energy_eV_per_atom": -0.696, "structure_is_from": "Alexandria"}], "energy_above_that_mixture_meV_per_atom": 56}, "structure": {"cell": {"a": 9.408, "c": 6.688}, "sites": [["La", "3f", 0.2632, 0, 0], ["La", "3g", 0.7367, 0, 0.5], ["La", "4h", "1/3", "2/3", 0.2404], ["Ge", "3f", 0.6227, 0, 0], ["Sb", "3g", 0.3835, 0, 0.5]], "relaxed_in": "r²SCAN", "before_relaxation": {"source": "a calculated one from the Alexandria database", "space_group": "P-62m", "cell": {"a": 9.366, "c": 6.689}, "sites": [["La", "3f", 0.2524, 0, 0], ["La", "3g", 0.7471, 0, 0.5], ["La", "4h", "1/3", "2/3", 0.2398], ["Ge", "3f", 0.6193, 0, 0], ["Sb", "3g", 0.3875, 0, 0.5]]}}, "run_times": {"relaxation_and_ground_state": ["The learned potential PET-MAD, first guess at the structure, which DFT may not use (16 atoms): 9 s on 4 vCPUs (AMD EPYC).", "r²SCAN single point, 2 runs (16 atoms): 56 s (150 k-points, light settings) and 77 s (36 k-points, spin-polarised) on 4 vCPUs.", "r²SCAN single point, 7 runs (spin-polarised): from 20 s (16 atoms, 150 k-points, light settings) to 4.5 min (32 atoms, 75 k-points, light settings) on 16 vCPUs, summing to 11 min.", "r²SCAN relaxation, 2 runs (spin-polarised): 2.1 min (16 atoms, 96 k-points, 7 steps) and 2.9 min (32 atoms, 48 k-points, 6 steps) on 16 vCPUs.", "r²SCAN single point, 2 runs (16 atoms, 150 k-points, spin-polarised, light settings): 4.9 to 12 min each on 16 vCPUs (AMD EPYC).", "r²SCAN single point with band energies (16 atoms, 216 k-points, bands at 68 k-points, spin-polarised): 3.5 min on 16 vCPUs (Intel Xeon).", "r²SCAN single point with density of states (16 atoms, 45 k-points, 360-point k-mesh for the density of states, spin-polarised): 86 s on 16 vCPUs (Intel Xeon).", "r²SCAN+SOC single point with density of states (16 atoms, 45 k-points, 360-point k-mesh for the density of states): 5.1 min on 16 vCPUs (Intel Xeon).", "Together these used 11 vCPU-hours."]}}